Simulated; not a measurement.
{"material": "rutile TiO₂ with 1 Al for Ti and 1 Ta for Ti in 8 formula units, in the lowest arrangement found, as a (110) film clamped to the lattice of IrO₂", "wanted": "its permittivity, soft modes and gap, as a capacitor's dielectric", "series": ["rutile TiO₂ with 1 Al for Ti and 1 M for Ti in 8 formula units, in the lowest arrangement found, as a (110) film clamped to the lattice of IrO₂: M changes", "rutile TiO₂ with 1 Al for Ti in 8 formula units, made neutral, in the lowest arrangement found, as a (110) film clamped to the lattice of IrO₂: what makes it neutral changes", "rutile TiO₂ with 1 Al for Ti and 1 Ta for Ti in 8 formula units, in the lowest arrangement found, as a (110) film clamped to the lattice of an electrode: the electrode changes", "rutile TiO₂ with 1 Al for Ti and 1 Ta for Ti in 8 formula units, in the lowest arrangement found, as a (hkl) film clamped to the lattice of IrO₂: the film's plane changes"], "method": "Plane-wave PAW DFT in VASP 6.6.1 (a patched build, r10), at 0 K and without spin, in a neutral periodic cell, Ti₆AlTaO₁₆. It has a cutoff of 600 eV, mostly the GW potentials, a correction for Pulay stress, and 16 k-points, moved a quarter of a step off Γ. The learned potential PET-MAD relaxed all 4 distinct arrangements of the added and missing atoms, and the film keeps the stress-free cell's. It then searched for distortions from 33 shaken starts, and PBEsol relaxed its lowest 2 minima and went on from the lowest. As the cell repeats, its added Al and Ta atoms form endless rows of sites under 4.7 Å apart. Each functional relaxed the atoms and the lattice itself, and went on downhill wherever a vibration at Γ was unstable, alone or with a strain, whose stiffness was taken from the learned potential. So only distortions with this cell's period were tried. The film is a bulk cell with no surfaces, which can stretch and shear out of its plane. Its strain is counted from the stress-free cell's lattice in the same functional, with the shear that its dopants' order gives it, and is positive in tension. The electrode gives only its lattice, which is relaxed in that functional without spin. The misfit is between the two crystals' lattices, each averaged to its ideal phase's symmetry. Force constants are by central differences: along all 69 directions in PBEsol, and along the soft and polar ones (15 in r²SCAN+rVV10 and 12 in the LDA) in the others, with PBEsol's between the rest. Optical permittivities and Born charges are by perturbation theory, which VASP doesn't have for meta-GGAs. So each permittivity that is labelled r²SCAN+rVV10 has that functional's structure and forces, but PBEsol's optical part and Born charges on that structure. For fields of 1 MV/cm, the atoms are relaxed at fixed strain under the field's forces on their zero-field Born charges, with the symmetry that the field leaves. Gaps are on a finer mesh through Γ. A hybrid's is for the r²SCAN+rVV10 structure, as PBEsol's gap there plus the hybrid's change from it on a coarse mesh. The dielectric-dependent hybrid is PBE0 with its share of exact exchange set to 1 over PBEsol's mean optical permittivity there.", "definitions": "Permittivities are relative and at fixed strain, for one domain with classical ions at 0 K, and have no part from moving walls, hopping defects or carriers. a, b and c are the conventional axes of the ideal rutile structure, as this cell deforms them. Where it shears them, values along a, b and c are along the three perpendicular directions that lie nearest to them. A mean is a third of the trace. A numerical range is for every force constant being 0.1 eV/Å² stiffer or softer, and a permittivity is given as over a value where a direction that carries a dipole is too flat to resolve. The permittivity between two fields is the change in electric displacement over the change in field, each applied to the relaxed cell. An axis's soft mode is the lowest transverse vibration that gives at least a tenth of the ions' permittivity along it, or else the one that gives most. Where several give about a tenth, a slight change in the forces can change which that is. Even with no strain, a film's plane can split equal vibrations, and so their share. A negative frequency is an imaginary one. A polar distortion is one that allows a polarisation which the ions on their ideal sites wouldn't, and may be only a dopant's off-centring. Shifts are from the nearest ideal sites, less the anions' mean shift. Their polarisation has no part from the electrons, and includes that of the atoms that move around a dopant or vacancy, which isn't ferroelectricity. Space groups hold within 0.012 Å, and coordinations are Hoppe's effective ones. A cell's framework is the bonds of the cations on Ti's sites, up to 1.3 times each one's mean length. The cell counts as its phase while it keeps most of the ideal framework's bonds, gains few others, and keeps roughly its shape, so it may be tilted, distorted, or rebuilt around a dopant.", "known_errors": ["Against measurements, where the first method is judged by marks that were set beforehand. In these checks alone, a cell with any polar distortion counts as having a 1/ε of 0, since none of the measured crystals is ferroelectric.", "1/ε of rutile, anatase, SnO₂ and GeO₂ at room temperature, in r²SCAN+rVV10, PBEsol and the LDA: 7 values are off by a mean 27%, 31% and 21%, or with signs −23%, −31% and −19% (mark 20%). That misses.", "1/ε of rutile, titanates and BaZrO₃ under 50 K, in r²SCAN+rVV10, PBEsol and the LDA: 6 values are off by a mean 32%, 49% and 31%, or with signs −27%, −49% and −2.7% (mark 20%). That misses.", "1/ε between undoped oxides or their axes, in r²SCAN+rVV10, PBEsol and the LDA: 20 changes are off by 23%, 24% and 26% of their mean size (mark 50%); the sign is right in 20, 20 and 20 of 20 (mark 80%). That passes. Scored again afterwards, with each polar cell's own permittivity: 20 changes are off by 24%, 26% and 26% of their mean size; the sign is right in 20, 19 and 20 of 20.", "1/ε with doping or alloying, in rutile, perovskites and MgO, where Al in rutile has only a sign, in r²SCAN+rVV10, PBEsol and the LDA: 7 changes are off by 132%, 122% and 136% of their mean size (mark 50%); the sign is right in 8, 5 and 7 of 10 (mark 80%). That misses. Scored again afterwards, with each polar cell's own permittivity: 7 changes are off by 62%, 72% and 63% of their mean size; the sign is right in 8, 6 and 7 of 10.", "Anatase's soft mode under strain, with no measurement on strained rutile, in r²SCAN+rVV10, PBEsol and the LDA: 3 changes are off by 113%, 121% and 62% of their mean size (mark 50%); the sign is right in 3, 3 and 3 of 3 (mark 100%). That misses.", "SrTiO₃'s permittivity between ±1 MV/cm at room temperature, from a fit that is probably extrapolated, and which of two directions in rutile a field lowers more, in r²SCAN+rVV10, PBEsol and the LDA: 1 value is off by 39%, 54% and 17%, or with signs 39%, 54% and 17% (mark 30%); the sign is right in 1, 1 and 1 of 1 (mark 100%). That misses.", "Undoped oxides' soft modes at room temperature, in r²SCAN+rVV10, PBEsol and the LDA: 11 values are off by a mean 17%, 27% and 15%, or with signs −14%, −27% and −9% (mark 15%). That misses.", "Lattice constants from rutile to RuO₂, IrO₂ and SnO₂, in r²SCAN+rVV10, PBEsol and the LDA: 6 changes are off by 10%, 17% and 16% of their mean size (mark 20%); the sign is right in 6, 6 and 6 of 6 (mark 100%). That passes.", "Undoped oxides' lattice constants at room temperature, in r²SCAN+rVV10, PBEsol and the LDA: 12 values are off by a mean 0.2%, 0.3% and 1.2%, or with signs −0.2%, −0.3% and −1.2% (mark 0.5%). That passes.", "Undoped oxides' optical permittivity, which for the first method is PBEsol's on its structure, in r²SCAN+rVV10, PBEsol and the LDA: 7 values are off by a mean 15%, 16% and 15%, or with signs 15%, 16% and 15% (mark 10%). That misses.", "Undoped oxides' gaps, mostly optical ones, in HSE06, the dielectric-dependent hybrid, r²SCAN+rVV10, PBEsol and the LDA: 18 values are off by a mean 8%, 6%, 29%, 42% and 40%, or with signs −2.6%, 3.0%, −29%, −42% and −40% (mark 10%); 11 changes are off by 38%, 20%, 38%, 48% and 43% of their mean size (mark 50%); the sign is right in 10, 11, 10, 9 and 10 of 11 (mark 80%). That passes.", "Undoped rutile TiO₂ is much too soft here. Its permittivity in r²SCAN+rVV10 is about 270 along a and 440 along c, against a measured 90 and 167 at room temperature, and 115 and 251 at 4 K (Samara and Peercy). So it probably turns polar too readily with strain or dopants. In PBEsol even the stress-free crystal distorts, by its vibration at (½, ½, ¼), which the real one doesn't.", "A ferroelectric cell's permittivity is that of one frozen domain. So a dopant or strain that makes it more polar can lower it here, and yet raise it at room temperature, by bringing the Curie point nearer. No such permittivity has a check against measurements.", "A finer k-mesh moved a soft mode's force constant by up to 0.1 eV/Å² in rutile, anatase and SrTiO₃, which is about 3% of a permittivity of 100, and 30% of one of 1,000. Equivalent axes can differ by as much. Four cases were repeated whole on finer meshes, which moved their gaps by under 1%.", "In the first 63 repeats in Quantum ESPRESSO, with other potentials, PBEsol's 1/ε differed by a median 3%. Soft crystals differed more: KTaO₃'s permittivity was about 330 here and 2,500 there, and BaO's 109 and 75.", "A doped cell is one arrangement, and not an average over them. So the arrangement, and the cell's shape, can decide the sign of a change, and of a trend with the share.", "The learned potential slightly favours polar forms. Of the first 135 cells that were searched again from another seed, two ended lower, by 1 and 4 meV per formula unit. "], "doubts": ["Some of these results are doubtful; see the notes after them."], "gap_eV": {"HSE06": 3.63, "dielectric-dependent hybrid": 3.4}, "dielectric-dependent_hybrid's_share_of_exact_exchange": 0.146, "space_group": {"r²SCAN+rVV10": "Cm, with a polar distortion", "PBEsol": "Cm, with a polar distortion", "LDA": "Cm, with a polar distortion"}, "changes": {"from": "rutile TiO₂ with 1 Al for Ti and 1 Ta for Ti in 8 formula units, in the lowest arrangement found, as a (110) film at 0% biaxial strain", "1000 over the static permittivity normal to the film": {"methods_agree_on_the_sign": "yes"}, "the permittivity between fields of ±1 MV/cm normal to the film": {"methods_agree_on_the_sign": "yes"}, "the gap, in eV": {"HSE06": 0.07, "dielectric-dependent hybrid": 0.07, "methods_agree_on_the_sign": "yes"}}, "notes_on_the_results": {"doubts": ["The dopants have one of several orientations to the film, the same at every strain. In the stress-free cell, PBEsol's permittivity is 145 normal to this plane, and 105 to 145 over the planes that are equivalent without dopants or distortions.", "In r²SCAN+rVV10 and the LDA a field of 1 MV/cm seems to switch the cell to another polarisation or form, which may even lie slightly lower, so the permittivity between the fields includes that jump, and may not be reversible.", "In r²SCAN+rVV10, PBEsol and the LDA the cell is polar, so its permittivity may be a frozen ferroelectric's, and far from that at room temperature."]}, "run_times": ["a search with the learned potential PET-MAD, 3 runs (12 to 24 atoms): 35 to 162 s each on 16 vCPUs (AMD EPYC).", "PBEsol relaxation in VASP, 8 runs (12 to 24 atoms): 243 to 603 s each on 16 vCPUs (AMD EPYC, Intel Xeon).", "PBEsol forces on displaced atoms in VASP, 16 runs (24 atoms): 519 to 1,168 s each on 16 vCPUs (AMD EPYC, Intel Xeon).", "r²SCAN+rVV10 relaxation in VASP, 3 runs (12 to 24 atoms): 841 to 990 s each on 16 vCPUs (AMD EPYC, Intel Xeon).", "PBEsol permittivity and Born charges by perturbation theory in VASP, 3 runs (24 atoms): 904 to 1,101 s each on 16 vCPUs (AMD EPYC, Intel Xeon).", "r²SCAN+rVV10 forces on displaced atoms in VASP, 11 runs (24 atoms): 549 to 919 s each on 16 vCPUs (AMD EPYC, Intel Xeon).", "r²SCAN+rVV10 relaxation under constant forces in VASP, 10 runs (24 atoms): 827 to 2,065 s each on 16 vCPUs (AMD EPYC, Intel Xeon).", "r²SCAN+rVV10 levels on a fine mesh in VASP (24 atoms): 491 s on 16 vCPUs (AMD EPYC).", "PBEsol relaxation under constant forces in VASP, 2 runs (24 atoms): 488 to 642 s each on 16 vCPUs (AMD EPYC).", "PBEsol levels on a fine mesh in VASP, 3 runs (24 atoms): 244 to 471 s each on 16 vCPUs (AMD EPYC).", "LDA relaxation in VASP, 3 runs (12 to 24 atoms): 211 to 499 s each on 16 vCPUs (AMD EPYC, Intel Xeon).", "LDA forces on displaced atoms in VASP, 5 runs (24 atoms): 232 to 685 s each on 16 vCPUs (AMD EPYC, Intel Xeon).", "LDA permittivity and Born charges by perturbation theory in VASP (24 atoms): 1,071 s on 16 vCPUs (Intel Xeon).", "LDA relaxation under constant forces in VASP, 2 runs (24 atoms): 446 to 1,143 s each on 16 vCPUs (AMD EPYC).", "LDA levels on a fine mesh in VASP (24 atoms): 330 s on 16 vCPUs (AMD EPYC).", "HSE06 single point in VASP, 2 runs (24 atoms): 758 to 856 s each on 32 vCPUs (AMD EPYC, Intel Xeon).", "dielectric-dependent hybrid single point in VASP (24 atoms): 833 s on 32 vCPUs (AMD EPYC).", "r²SCAN+rVV10 permittivity and Born charges in finite fields in VASP (24 atoms): 1,202 s on 32 vCPUs (AMD EPYC)."]}